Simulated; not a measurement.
{"formula": "Ba3Cu2HgO6", "space_group": "P4/mmm", "property": "effective masses", "method": {"name": "r²SCAN without spin–orbit coupling or phonons, as the bare bands' conductivity masses, averaged over each edge's carriers at 300 K", "program": "The DFT code and BoltzTraP2 26.3.1", "known_error": "We have no test on magnets, whose masses depend strongly on the functional."}, "notes": ["A carrier's mass is the harmonic mean over directions.", "The distance to the next band is the least at one k-point, among the states within 0.1 eV of the edge.", "The moments are held in their order, which a real crystal may have lost at 300 K. Another order, even of nearly the same energy, can halve or double a heavy mass.", "Values are capped at 50 mₑ. A heavier mass is only rough, and the interpolation's noise can make it far too light.", "The remaining notes are on the crystal's structure and ground state.", "r²SCAN binds monovalent Cu in oxides too weakly against divalent Cu and the metal, by about 0.1 eV for each Cu atom in our test against measurement. So it makes Cu₂O unstable against CuO and Cu, though the real one is stable.", "r²SCAN can choose the wrong magnetic order, or give one to a crystal that really has none."], "caution": "Some of these results are doubtful; see the notes after them.", "structure": {"cell": {"a": 3.926, "c": 13.37}, "sites": [["Ba", "1a", 0, 0, 0], ["Ba", "2g", 0, 0, 0.2836], ["Cu", "2h", 0.5, 0.5, 0.1452], ["Hg", "1d", 0.5, 0.5, 0.5], ["O", "2h", 0.5, 0.5, 0.3522], ["O", "4i", 0, 0.5, 0.1448]], "relaxed_in": "r²SCAN", "starting_structure": "a calculated one from the Alexandria database"}, "values": {"electron_mass_mₑ": 0.85, "electron_masses_by_direction_mₑ": {"in the ab plane": 0.57, "along c": "over 50"}, "electron_density_of_states_mass_mₑ": 2.0, "effective_density_of_conduction_states_at_300_K_per_cm3": 7.3e+19, "distance_to_the_next_conduction_band_of_its_spin_eV": 0.0, "hole_mass_mₑ": 0.49, "hole_masses_by_direction_mₑ": {"in the ab plane": 0.33, "along c": "over 50"}, "hole_density_of_states_mass_mₑ": 2.6, "effective_density_of_valence_states_at_300_K_per_cm3": 1.1e+20, "distance_to_the_next_valence_band_of_its_spin_eV": 0.0}, "ground_state": {"method": "r²SCAN", "program": "dft", "energy_above_hull_meV_per_atom": 20, "magnetic_order": "antiferromagnetic"}, "notes_on_the_results": {"notes": ["Electrons: 0.57 mₑ in the ab plane and 54 along c, with a harmonic mean of 0.85. Their density-of-states mass, with all bands and valleys, is 2.05 mₑ. Two bands of one spin meet at the edge, to within 5 meV.", "Holes: 0.33 mₑ in the ab plane and 6100 along c, with a harmonic mean of 0.49. Their density-of-states mass, with all bands and valleys, is 2.63 mₑ. Two bands of one spin meet at the edge, to within 5 meV.", "The gap of these bands, 0.21 eV, is well under HSE06's, 1.76, but HSE06 can overstate the gaps of such compounds, so either may be the nearer.", "The magnetic cell is twice as large as the crystal's primitive cell. That folds the bands, so the next band can be the same one, brought from another wavevector.", "The remaining notes are on the crystal's structure and ground state.", "Without a U, the gap in r²SCAN of a compound with moments on an open d shell can be several times too narrow."]}, "run_times": {"this_property": ["r²SCAN single point with band energies, 7 runs (24 atoms, 100 k-points, spin-polarised): from 7 s (bands at 1 k-point) to 2.5 min (bands at 320 k-points) on 16 vCPUs, summing to 9.2 min.", "BoltzTraP2, band interpolation and Boltzmann transport (24 atoms, 8 bands, 454 irreducible k-points): 9 s on 4 vCPUs (Intel Xeon).", "Together these used 2.5 vCPU-hours."]}}